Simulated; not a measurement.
{"formula": "Cu15ZnAl4", "space_group": "P4/mmm", "property": "Bader charges", "method": {"name": "r²SCAN, with Bader's analysis of the density", "program": "our DFT code", "known_error": "In our tests on over 100 crystals, our DFT code's and VASP's mean charges of an element differed by 0.01 e in the median, and by about 0.3 e at most, in perchlorates, where our DFT code's match a calculation with all the electrons."}, "notes": ["Sites are numbered by element in the order of the structure's list, and are given only where an element's atoms differ by 0.05 e or more.", "A Bader charge is not an oxidation state: in a salt it's usually smaller, and in an alloy it also counts how the atoms share the space.", "Our own script averages the atoms' charges, and gives any maximum of the density on a bond between two like atoms of a non-metal or metalloid to those atoms.", "Electrons between the atoms, as in an electride, count as an atom's unless the density has a maximum there."], "structure": {"cell": {"a": 3.654, "c": 18.038}, "sites": [["Cu", "1a", 0, 0, 0], ["Cu", "2e", 0, 0.5, 0.5], ["Cu", "2g", 0, 0, 0.1993], ["Cu", "2g", 0, 0, 0.3997], ["Cu", "4i", 0, 0.5, 0.0996], ["Cu", "4i", 0, 0.5, 0.2995], ["Zn", "1c", 0.5, 0.5, 0], ["Al", "2h", 0.5, 0.5, 0.1992], ["Al", "2h", 0.5, 0.5, 0.3998]], "relaxed_in": "r²SCAN", "starting_structure": "a calculated one from the Alexandria database"}, "values": {"mean_charges_e": {"Cu": -0.44, "Zn": 0.22, "Al": 1.61}, "charges_of_unlike_sites_e": {"Cu1": -0.08, "Cu2": -0.55, "Cu3": -0.51, "Cu4": -0.51, "Cu5": -0.32, "Cu6": -0.54}, "mean_basin_volumes_Å3": {"Cu": 13.4, "Zn": 11.7, "Al": 7.2}}, "ground_state": {"method": "r²SCAN", "program": "our DFT code", "energy_above_hull_meV_per_atom": 8, "magnetic_order": "none"}, "run_times": {"this_property": ["Our DFT code, r²SCAN single point with Bader charges (20 atoms, 900 k-points): 22 s on 16 vCPUs (AMD EPYC)."]}}